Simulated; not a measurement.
{"formula": "RbNaInF5", "space_group": "C2/c", "property": "Bader charges", "method": {"name": "r²SCAN, with Bader's analysis of the density", "program": "our DFT code", "known_error": "In our tests on over 100 crystals, our DFT code's and VASP's mean charges of an element differed by 0.01 e in the median, and by about 0.3 e at most, in perchlorates, where our DFT code's match a calculation with all the electrons."}, "notes": ["A Bader charge is not an oxidation state: in a salt it's usually smaller, and in an alloy it also counts how the atoms share the space.", "Our own script averages the atoms' charges, and gives any maximum of the density on a bond between two like atoms of a non-metal or metalloid to those atoms.", "The remaining notes are on the crystal's structure and ground state.", "The gap of a halide in r²SCAN is typically 25 to 35% too narrow, by our tests."], "values": {"mean_charges_e": {"Rb": 0.92, "Na": 0.91, "In": 2.2, "F": -0.8}, "mean_basin_volumes_Å3": {"Rb": 27.1, "Na": 9.2, "In": 11.2, "F": 18.2}}, "structure": {"cell": {"a": 7.158, "b": 10.484, "c": 8.038, "beta": 108.89}, "sites": [["Rb", "4e", 0, 0.3348, 0.25], ["Na", "4e", 0, 0.6814, 0.25], ["In", "4a", 0, 0, 0], ["F", "4e", 0, 0.062, 0.25], ["F", "8f", 0.0883, 0.1833, 0.5843], ["F", "8f", 0.2074, 0.4463, 0.9356]], "relaxed_in": "r²SCAN", "starting_structure": "a calculated one from the Alexandria database"}, "ground_state": {"method": "r²SCAN", "program": "our DFT code", "energy_above_hull_meV_per_atom": 43, "magnetic_order": "none"}, "notes_on_the_results": {"notes": ["The basins leave out 3% of the cell, where the density is under 0.001 electrons per bohr³."]}, "run_times": {"this_property": ["Our DFT code, r²SCAN single point with Bader charges (16 atoms, 144 k-points): 11 s on 16 vCPUs (Intel Xeon)."]}}